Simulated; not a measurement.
{"formula": "Mg4HfIn5", "space_group": "P4/mmm", "property": "orbital make-up of the electronic states", "method": {"name": "r²SCAN, with Löwdin's projections of the states", "program": "our DFT code", "known_error": "In our tests on 61 crystals, our DFT code and VASP agreed within 0.05 eV on a centre and 1 point on a share nine times in ten, but another choice of orbitals often changes a share by 10 to 60% of itself, and typically moves a centre by 0.1 eV, or by 0.3 for an early metal's d and 0.7 for a metal's p."}, "notes": ["Our DFT code projects the states on free atoms' orbitals, made orthogonal by Löwdin's method, and our own script averages over energy, so counts and shares are approximate.", "A shell's centre is the mean energy of the middle 80% of its filled states, over all its element's atoms, and its marks are the means around their 10% and 90% points. Its count includes its share of the bonds, so a formally empty shell has one too.", "Energies are from the Fermi level, and states are counted down to −17 eV. A shell may have gaps between its marks, so its centre is a mean and needn't be a level. Weight in a distant band can pull a mark far out, and the centre too.", "Densities of states are of both spins, and are converged to about 5%, except beside narrow peaks and in dips. Those at the Fermi level are averaged over about 0.1 eV, so beside a steep edge they take in its tail.", "The rest of the states lies in shells that aren't named, such as most elements' outer s, or in no orbital, as between the atoms. Most metals' empty p shells aren't projected on, so their neighbours' counts and shares take in part of that weight.", "These states are calculated without spin–orbit coupling, which would split Hf 5d and In 5p."], "values": {"filled_shells": {"Hf 5d": {"electrons_per_atom": 3.1, "centre_eV": -1.84, "lower_mark_eV": -5.3, "upper_mark_eV": -0.3}, "In 5s": {"electrons_per_atom": 1.3, "centre_eV": -5.66, "lower_mark_eV": -8.6, "upper_mark_eV": -1.6}, "In 5p": {"electrons_per_atom": 2.7, "centre_eV": -3.1, "lower_mark_eV": -6.9, "upper_mark_eV": -0.7}}, "states_at_the_fermi_level_per_eV_per_atom": 0.43, "mean_states_per_eV_per_atom_in_ranges_from_the_fermi_level": {"−1.5 to 0 eV": 0.43, "−0.3 to 0 eV": 0.44, "0 to 0.3 eV": 0.43, "0 to 1.5 eV": 0.42}, "shares_at_the_fermi_level_percent": {"In 5p": 44, "Hf 5d": 24, "In 5s": 10, "the rest": 23}, "states_at_the_fermi_level_per_eV_per_atom_of_its_element": {"Hf 5d": 1.03, "In 5s": 0.085, "In 5p": 0.38}}, "structure": {"cell": {"a": 3.172, "c": 22.15}, "sites": [["Mg", "2g", 0, 0, 0.198], ["Mg", "2g", 0, 0, 0.3997], ["Hf", "1a", 0, 0, 0], ["In", "1d", 0.5, 0.5, 0.5], ["In", "2h", 0.5, 0.5, 0.0989], ["In", "2h", 0.5, 0.5, 0.2992]], "relaxed_in": "r²SCAN", "starting_structure": "a calculated one from the Alexandria database"}, "ground_state": {"method": "r²SCAN", "program": "our DFT code", "energy_above_hull_meV_per_atom": 32, "magnetic_order": "none"}, "notes_on_the_results": {"notes": ["Within 1.5 eV of the Fermi level the density of states, per eV and atom and averaged over about 0.1 eV, is highest (0.52) at +1.45 eV. Within 1.5 eV of the Fermi level it is lowest (0.38) at +0.55 eV."]}, "run_times": {"this_property": ["Our DFT code, r²SCAN single point with density of states (10 atoms, 363 k-points, 1,323-point k-mesh for the density of states): 18 s on 16 vCPUs (AMD EPYC)."]}}